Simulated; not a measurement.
{"step": "Ni(EtCp)2* → Ni(cyclo[C(CHCH3)CHCHCHCH])(EtCp)* + H*", "covered_by": "Al*, 20 in the cell, or 12.2 a nm²", "abbreviations": {"EtCp": "ethylcyclopentadienyl, C7H9"}, "face": "NiAl(110)", "about": "Part of a network of reactions for the thermal atomic layer deposition of NiAl on itself. The slab was cut from the crystal at rev-vdW-DF2's lattice (a = 2.881 Å), and is 6.2 Å thick, with its lowest 50% of atoms held and Al and Ni outermost. In rev-vdW-DF2 it had the lowest surface energy of 8 endings of 5 low-index faces that aren't polar, each in its smallest cell, at chemical potentials midway between those of the film's equilibria with its two neighbouring solids. In rev-vdW-DF2's tests of this slab with Cl, CO and an adatom, a finer k-mesh than the energies' moved an energy of adsorption by up to 0.02 eV (1.2%), a wider cell (where the site was the same) by 0.01 eV (1.1%), and more held layers by 0.04 eV (2.9%), where the percentages are of those energies' mean size.", "method": "Plane-wave PAW DFT in our DFT code. rev-vdW-DF2 made the structures and vibrations, from starts that learned potentials proposed, and r²SCAN+rVV10, optB88-vdW and RPBE are single points on those structures. optB88-vdW is close kin to rev-vdW-DF2, so their agreement shows little. RPBE has no dispersion, so it binds large fragments too weakly, to the slab and to each other. A star marks what is adsorbed. Energies are electronic, with no zero-point energy unless they say so. PET-MAD ran with D3 dispersion. The slab is Al56Ni56, with its lowest 56 atoms held, in a cell of 1.64 nm² by 27.5 Å, with a dipole correction. Its k-mesh is 2×2 shifted for structures and 3×3 for energies, which are extrapolated from a Gaussian smearing of 0.2 eV. Each energy had a search for lower electronic states. rev-vdW-DF2's also tested for a magnet, and the other methods have spin only where it found one. In a bond or a structure the slab's atoms are marked (s) and the layer's (l), and z is from the slab's highest atom under the layer alone. Atoms count as bonded within 1.22 times the sum of their covalent radii plus 0.1 Å, and hollows of different stacking aren't told apart. Wavenumbers are with the slab held still, so by the reduced mass the stretch of a bond to one of its atoms is too low, by up to about half where that atom is much the lighter. The layer is held still too, so the stretch of a heavy atom's bond to one of its light atoms can be several times too low. The layer serves as the surface. Its atoms stay near their places in the lowest arrangement found in which all touch the slab, and none of the slab's moves by over about 1.8 Å. Each energy is taken against that layer alone. Whatever the equation names is added to the whole layer. Whether such a layer would form, or last at a process's temperature, isn't tested here. Each reactant and product is at its lowest found, in a cell of its own with the whole layer. But Ni(EtCp)2* was sought by landing the free molecule, so a lower form may lie behind a barrier. A path may pass through such a form, and the values still count from the given one.", "the_layer_alone_in_rev-vdW-DF2": {"copies_by_their_bonds": {"Al to 1 Al and 2 Ni": 10, "Al to 2 Al and 1 Ni": 6, "Al to 2 Al and 2 Ni": 4}, "contacts_of_bonding_length_between_copies": {"Al–Al": 47}}, "search": "The learned potential PET-MAD began 18 scans and 40 guesses with the bonds half made, and refined the lowest. DFT tried 3 of its lowest paths, and a lower one may exist. Moves between sites are taken to be faster than the step.", "known_errors": ["Against 15 barriers of small molecules on Ru, Rh, Ir and NiAl, derived from measurements (three are those of functionals that match molecular beams, one of them RPBE), the mean absolute error was 0.41 eV (46% of the mean size) in rev-vdW-DF2, 0.50 (55%) in r²SCAN+rVV10, 0.35 (39%) in optB88-vdW and 0.16 (18%) in RPBE. On average rev-vdW-DF2 put the 7 from the gas 0.56 eV (77%) too low, the 5 splittings on the surface 0.29 eV (31%) too low and the 3 recombinations 0.28 eV (22%) too high. In rev-vdW-DF2, 29 differences between them of over 0.2 eV (0.87 on average) were 58% off, and 86% had the right sign. So rev-vdW-DF2 missed our pass mark (0.2 eV and 25%, with differences under 50% off and 85% right in sign). RPBE met it. Trends between faces are barely tested. No measured case had a halogen, a precursor or a large ligand, or was on Mo or a silicide.", "In all 26 whole reactions that were checked against tabulated enthalpies (of metal halides, carbonyls and RuO₄), all four methods put the way from the gaseous precursor to the film too far uphill, by a mean 1.6 to 1.9 eV a molecule (47% to 57% of the mean size). Their spread doesn't show this error, and how it's shared among the steps is unknown.", "That check is of clean faces. Among spectators only two values were checked, water's binding among O on Ru and CO's barrier to burning among O on Rh (with 0.44 of a layer, against the measured 0.5), and the mean absolute error was 0.18 eV (20% of the mean size) in rev-vdW-DF2, 0.33 (37%) in r²SCAN+rVV10, 0.18 (21%) in optB88-vdW and 0.27 (30%) in RPBE. These are too few for a pass.", "A lower arrangement may exist. A fragment that is no step's reactant has seldom had such a start.", "Of 161 random states and tops on covered faces, a search twice as long from another seed found one lower by over 0.1 eV for 29 (18%), by 1.12 eV at most, and only a higher one for 25. It found one for 1 of the 2 that had none.", "In 14 random cases with no spin in the narrower cells, VASP's r²SCAN+rVV10 gave the saddles' heights over their two ends within 0.008 eV of this program's on average (1.0% of their mean size), and 0.04 eV at worst."], "outcome": "The top is a saddle that was converged on DFT's forces, with a negative curvature along its mode. DFT relaxations from its two sides gave the structures before and after it. Those could stop at 0.05 eV/Å, so either may be a shelf and no true minimum.", "top_above_the_reactants_eV": {"covered": {"rev-vdW-DF2": 1.12, "r²SCAN+rVV10": 1.04, "optB88-vdW": 1.15, "RPBE": 1.25, "range": "0.21 eV, 18% of their mean size (0.11 eV without RPBE)"}, "clean": {"rev-vdW-DF2": 0.87, "r²SCAN+rVV10": 1.11, "optB88-vdW": 0.95, "RPBE": 1.22}}, "top_above_the_free_molecule_eV": {"covered": {"rev-vdW-DF2": -0.48, "r²SCAN+rVV10": -0.33, "optB88-vdW": -0.54, "RPBE": 1.15, "range": "1.69 eV, 270% of their mean size (0.21 eV without RPBE)", "signs": "differ, but only by RPBE's"}, "clean": {"rev-vdW-DF2": -0.17, "r²SCAN+rVV10": 0.09, "optB88-vdW": -0.19, "RPBE": 1.39}}, "rise_of_the_top_from_the_clean_face_eV": {"rev-vdW-DF2": -0.31, "r²SCAN+rVV10": -0.42, "optB88-vdW": -0.36, "RPBE": -0.24, "range": "0.18 eV, 54% of their mean size (0.11 eV without RPBE)", "signs": "agree"}, "rates": {"about": "By transition-state theory, at kT/h over the highest in free energy of the top and the two sides, with no tunnelling, diffusion or count of equivalent paths. Where two fragments meet, a constant is per site, and is to be multiplied by both coverages. The adsorbate's atoms vibrate harmonically on a rigid slab, with imaginary modes and those under 50 cm⁻¹ raised to that, which understates the entropy of what is loosely bound. They leave out the layer's own vibrations and the entropy of its arrangements. The products apart have no energy here, so no rise to them is counted.", "°C": [200, 300, 400], "forward": {"rev-vdW-DF2_zero_point_change_to_the_top_eV": -0.15, "rev-vdW-DF2_prefactor_over_the_top_at_300_°C_per_s": "5.4e+12", "log10_rate_constant_per_s": {"rev-vdW-DF2": [2.4, 4.2, 5.6], "r²SCAN+rVV10": [3.2, 4.9, 6.1], "optB88-vdW": [2.0, 4.0, 5.3], "RPBE": [1.0, 3.1, 4.6], "range": [2.2, 1.8, 1.5], "range_without_RPBE": [1.2, 0.9, 0.8]}}, "from_the_gas": {"about": "Of an ideal gas that is trapped at every collision, and then either leaves or takes this step, on 15 sites a nm².", "collisions_per_site_and_s_at_10_Pa": [5200.0, 4700.0, 4300.0], "log10_chance_per_collision": {"rev-vdW-DF2": [-1.0, -2.0, -2.7], "r²SCAN+rVV10": [-2.6, -3.3, -3.8], "optB88-vdW": [-0.5, -1.4, -2.2], "RPBE": [-18.4, -16.4, -14.9], "range": [17.9, 15.0, 12.7], "range_without_RPBE": [2.1, 1.9, 1.6]}}}, "in_rev-vdW-DF2": {"apart": {"Ni(EtCp)2*": "C to 1 Al (×2)"}, "along_the_path": {"before": {"eV_against_the_top_on_the_structures_mesh": -0.98, "parting_C22–H23_Å": 1.11, "bonded": "C to 1 Al (×2)"}, "top": {"eV_against_the_top_on_the_structures_mesh": 0.0, "parting_C22–H23_Å": 1.79, "bonded": "H to 1 Al; C to 1 Al (×2)"}, "after": {"eV_against_the_top_on_the_structures_mesh": -0.6, "parting_C22–H23_Å": 3.92, "bonded": "H to 2 Al; C to 1 Al"}}, "at_the_top": {"bonds_to_the_slab_Å": {"H23–Al(l)": [1.67], "C28–Al(l)": [2.06], "C30–Al(l)": [2.1]}, "own_bonds_Å": {"C2–C6": 1.53, "Ni1–C9": 2.11, "C6–C9": 1.5, "Ni1–C10": 2.09, "C9–C10": 1.43, "Ni1–C12": 2.1, "C10–C12": 1.43, "Ni1–C14": 2.12, "C12–C14": 1.43, "Ni1–C16": 2.11, "C9–C16": 1.44, "C14–C16": 1.43, "C18–C22": 1.5, "Ni1–C25": 1.9, "C22–C25": 1.42, "Ni1–C26": 2.09, "C25–C26": 1.44, "C26–C28": 1.48, "C28–C30": 1.54, "Ni1–C32": 2.12, "C25–C32": 1.44, "C30–C32": 1.48}, "bader_charge_e": -1.43, "bader_charges_e": {"Ni1": 0.57, "C2": 0.03, "C6": 0.07, "C9": -0.09, "C10": -0.11, "C12": -0.12, "C14": -0.1, "C16": -0.13, "C18": 0.04, "C22": -0.03, "C25": -0.09, "C26": -0.11, "C28": -0.55, "C30": -0.52, "C32": -0.1}, "work_function_eV": {"the_layer_alone": 4.48, "with_it": 3.72}, "wavenumbers_cm-1": "419i 28 36 39 51 65 78 91 101 118 143 154 183 199 220 223 246 288 302 313 343 392 419 446 468 507 575 577 589 604 614 619 743 758 759 768 774 780 810 824 832 848 853 864 891 896 918 940 968 972 990 1006 1011 1032 1041 1045 1055 1058 1074 1166 1183 1192 1217 1218 1247 1261 1293 1312 1334 1351 1352 1363 1364 1387 1390 1421 1424 1428 1443 1453 1460 1523 2906 2931 2936 2945 2960 2971 2994 3003 3010 3015 3059 3073 3078 3124 3128 3143 3150", "structure_Å": "Ni1 0.00 0.00 6.18; C2 1.73 3.39 6.89; H3 2.10 2.78 6.05; H4 1.86 4.45 6.63; H5 2.36 3.18 7.77; C6 0.26 3.08 7.18; H7 -0.08 3.71 8.03; H8 -0.37 3.38 6.32; C9 -0.03 1.65 7.51; C10 -1.32 1.02 7.44; H11 -2.23 1.50 7.09; C12 -1.20 -0.34 7.88; H13 -2.00 -1.06 7.94; C14 0.17 -0.56 8.22; H15 0.60 -1.50 8.57; C16 0.89 0.65 7.98; H17 1.96 0.79 8.14; C18 2.23 -2.20 5.40; H19 2.35 -2.09 6.49; H20 2.51 -3.23 5.13; H21 2.96 -1.53 4.91; C22 0.83 -1.90 4.96; H23 0.95 -2.82 3.42; H24 0.05 -2.63 5.20; C25 0.39 -0.66 4.44; C26 -0.99 -0.26 4.36; H27 -1.81 -0.98 4.39; C28 -1.10 1.07 3.74; H29 -1.89 1.72 4.15; C30 0.32 1.66 3.83; H31 0.37 2.63 4.34; C32 1.11 0.59 4.47; H33 2.18 0.66 4.65; Al(l) 1.27 -3.30 1.86; Al(l) -1.69 0.83 1.78; Al(l) 1.04 2.19 1.92"}}, "notes": ["Ni(EtCp)2* is bound differently on the clean face (no bond to the slab), so the two faces' values are of unlike states.", "Ni(EtCp)2* is taken as it lands from the gas, with no full bond from its Ni to the slab. A form with one may be much lower, and may be the one in which it lands on another face."], "run_times": ["a search for a fragment's layers with the learned potential PET-MAD (146 atoms): 3,855 s on 16 vCPUs (AMD EPYC).", "anneals by molecular dynamics, and relaxations with a learned potential, and not DFT (132 atoms): 59 s on one shared H100.", "relaxations with a learned potential, and not DFT (132 atoms): 1 s on one shared H100.", "rev-vdW-DF2 relaxation of a slab in our DFT code, 4 runs (132 atoms): 71 to 96 s each on 16 vCPUs (AMD EPYC).", "rev-vdW-DF2 single point on a slab in our DFT code, with a search for lower electronic states, 4 runs (132 to 165 atoms): 49 to 1,046 s each on 16 vCPUs (AMD EPYC, Intel Xeon).", "a search for a fragment's poses with the learned potential PET-MAD (165 atoms): 1,670 s on 16 vCPUs (AMD EPYC).", "a search for a step's saddles with the learned potential PET-MAD (165 atoms): 4,048 s on 16 vCPUs (Intel Xeon).", "rev-vdW-DF2 search for a saddle and its ends in our DFT code, with the learned potential PET-MAD choosing the steps (165 atoms): 6,528 s on 16 vCPUs (Intel Xeon).", "r²SCAN+rVV10 single point on a slab in our DFT code, with a search for lower electronic states, 2 runs (132 to 165 atoms): 310 to 943 s each on 16 vCPUs (AMD EPYC, Intel Xeon).", "optB88-vdW single point on a slab in our DFT code, with a search for lower electronic states, 2 runs (132 to 165 atoms): 141 to 148 s each on 16 vCPUs (AMD EPYC, Intel Xeon).", "RPBE single point on a slab in our DFT code, with a search for lower electronic states, 2 runs (132 to 165 atoms): 125 to 457 s each on 16 vCPUs (Intel Xeon).", "rev-vdW-DF2 force constants of an adsorbate by finite differences in our DFT code, 6 runs (165 atoms): 1,372 to 5,366 s each on 16 vCPUs (AMD EPYC, Intel Xeon)."]}